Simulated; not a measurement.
{"reaction": "Pb(NMe2)2 → PbH(NMe2) + MeN=CH2", "what": "β-Hydride elimination from NMe2 in bis(dimethylamido)lead, in the gas", "ligands": {"NMe2": "dimethylamido"}, "about": "Each species is calculated as one uncharged molecule in vacuum, in its lowest form found, whatever its form in a real solid, liquid or vapour. Molecules are chosen to fill series, and some have never been made.", "series": ["β-Hydride elimination from NMe2 in M(NMe2)2, in the gas", "β-Hydride elimination from X in PbX2, in the gas"], "method": {"program": "The DFT code, in Gaussian basis sets, with all electrons and scalar relativity (X2C).", "structures": "Shapes, conformers and spins were searched with the learned potential OrbMol-v2. The lowest few of each spin were then relaxed in PBE0-D3(BJ), which also gave the harmonic vibrations. That used x2c-TZVPPall on C and H, and the energies' basis on other atoms.", "energies": "Single points on those structures, each with a search for lower electronic states, in x2c-TZVPPall (quadruple zeta from K on) with added diffuse functions, and with no counterpoise correction. Open shells are unrestricted, and so is a singlet where that lowers it. Each species has the spin that is lowest in ωB97M-V, which is the main method. ωB97M(2) is a double hybrid.", "CCSD(T)": "On restricted Hartree–Fock orbitals, in x2c-TZVPPall, plus MP2's change on going to x2c-QZVPPall with added diffuse functions. Hf to Hg instead have cc-pwCVTZ-PP and cc-pwCVQZ-PP, with core potentials. The valence is correlated, with any shells just under it, and the rest is frozen. It isn't extrapolated to a complete basis.", "thermal_terms": "An ideal gas at 1 bar, of rigid rotors with PBE0-D3(BJ)'s unscaled harmonic vibrations. The entropy of modes under about 100 cm⁻¹ is damped by Grimme's formula. Only one conformer counts, so entropies and free energies of floppy molecules are rough. All the methods share these terms, and the spin–orbit shift.", "charges_and_bond_orders": "Intrinsic charges and spin populations come from the DFT code's own form of intrinsic atomic orbitals, and bond orders are Wiberg–Mayer indices in similar orbitals.", "spin_orbit_coupling": "Its shift is that of self-consistent two-component PBE0, in a triple-zeta basis with spin–orbit core potentials on heavy atoms. A light degenerate radical has its first-order lowering instead, and a free F, Cl or Br atom has its hydride's shift plus that lowering (an atom's from the DFT code's built-in PBE atom)."}, "check_against_measurements": "This kind of step is unchecked, as the check had no such case. On 16 measured enthalpies of reductive elimination (of H2, CH4, SiH4 or a halogen, mostly from groups 13 and 14), ωB97M-V is off by a mean of 11 kJ/mol (3.7%), and passes the marks that were set beforehand.", "check_of_the_search": "Of 139 random reactions that were searched again, with 2.5 times the effort and other random starts, 0 of 263 species and 2 of 32 saddles came out over 4 kJ/mol lower. The largest fall in a barrier was 41 kJ/mol (13%). The reaction enthalpies moved by a mean of 0.1 kJ/mol (0.04%). That leaves out 1 whose repeat hadn't ended.", "products_less_reactants": {"enthalpy_at_298_K_kJ_per_mol": {"ωB97M-V": 102.2, "PBE0-D3(BJ)": 114.1, "r²SCAN-D4": 112.3, "ωB97M(2)": 108.9, "CCSD(T)": 103.2}, "agreement": "The 5 values agree on its sign. They span 12 kJ/mol, or 12% of ωB97M-V's.", "its_parts_kJ_per_mol": {"ωB97M-V electronic energy": 125.7, "spin–orbit shift": -5.2, "PBE0-D3(BJ) zero-point energy": -18.4, "heating to 298 K": 0.1}, "PBE0-D3(BJ)_entropy_at_298_K_J_per_mol_K": 166, "ωB97M-V_Gibbs_energy_at_1_bar_kJ_per_mol": {"298 K": 53, "500 K": 17, "700 K": -19}, "D3(BJ)_dispersion's_part_of_PBE0's_value_kJ_per_mol": 13.0}, "barrier": {"path": "One step, in the reactant's spin, in which a hydrogen moves from the ligand's β carbon to the centre, through a four-membered ring. No other mechanism was searched, and one may be faster.", "search": "It's the lowest found in 24 tries with the learned potential OrbMol-v2, refined in PBE0-D3(BJ). Only the potential's own saddle, which lies close by, was followed downhill to both sides.", "check_against_measurements": "This reaction counts as unchecked, as the check had too few cases like it. A check on 9 measured activation energies (of β-hydride elimination from alkyls of B, Al and Ga, and of the decay of SiH4, Si2H6 and GeH4) missed its marks, as only 5 gave a saddle in PBE0. With ωB97M-V added for such saddles, 9 of the same cases give one, and ωB97M-V is off by a mean of 10 kJ/mol (6.3%), and most on Si2H6, whose saddle lies under its products. Its changes between like molecules are 83% off, and too few are clear for a verdict.", "from_the_separate_reactants_to_the_saddle_without_tunnelling": {"enthalpy_at_298_K_kJ_per_mol": {"ωB97M-V": 126.4, "PBE0-D3(BJ)": 125.0, "r²SCAN-D4": 118.3, "ωB97M(2)": 131.6, "CCSD(T)": 126.8}, "agreement": "The 5 values agree on its sign. They span 13 kJ/mol, or 11% of ωB97M-V's.", "its_parts_kJ_per_mol": {"ωB97M-V electronic energy": 143.4, "spin–orbit shift": 0.6, "PBE0-D3(BJ) zero-point energy": -17.1, "heating to 298 K": -0.4}, "PBE0-D3(BJ)_entropy_at_298_K_J_per_mol_K": 4, "ωB97M-V_Gibbs_energy_at_1_bar_kJ_per_mol": {"298 K": 125, "500 K": 125, "700 K": 124}, "D3(BJ)_dispersion's_part_of_PBE0's_value_kJ_per_mol": 0.0}, "saddle_in_PBE0-D3(BJ)": {"imaginary_wavenumber_cm⁻¹": 730, "breaking": [{"bond": "C–H", "length_Å": 1.674, "order": 0.29}, {"bond": "Pb–N", "length_Å": 2.487, "order": 0.41}], "forming": [{"bond": "Pb–H", "length_Å": 1.98, "order": 0.57}], "moving_hydrogen's_intrinsic_charge_e": -0.12, "centre's_intrinsic_charge_e": 0.64, "atoms_Å": "Pb 0.000 0.000 0.000; C 0.131 -0.290 -3.166; N 0.608 -0.777 -1.903; C 1.908 -1.384 -2.009; H 0.798 0.465 -3.618; H -0.859 0.159 -3.062; H 0.044 -1.107 -3.899; H 1.890 -2.249 -2.689; H 2.254 -1.748 -1.037; H 2.677 -0.691 -2.390; C 0.162 2.524 -0.931; N 1.107 2.227 -0.060; C 0.939 2.859 1.237; H -0.531 3.353 -0.764; H 0.326 2.247 -1.968; H -1.104 1.438 -0.794; H -0.037 2.639 1.698; H 1.718 2.519 1.918; H 1.016 3.948 1.149"}}, "rates": {"method": "Transition-state theory for this one path, with no tunnelling or recrossing. It's capped where the step or its reverse would outrun the collisions of hard spheres 5 Å across. It's the forward rate alone, in the high-pressure limit, so a small molecule at a reactor's pressure can be far slower, and a surface far faster. The rates aren't checked against measurements, and an error of 10 kJ/mol changes one 8-fold at 300 °C. The methods share their entropies, whose error can be tenfold too, and isn't in the spread.", "200 °C": {"log10_of_the_rate_per_s": {"ωB97M-V": -0.8, "PBE0-D3(BJ)": -0.6, "r²SCAN-D4": 0.1, "ωB97M(2)": -1.4, "CCSD(T)": -0.8}, "spread_across_methods_in_powers_of_ten": 1.5, "in_ωB97M-V": {"set_by": "the saddle", "ΔH_kJ_per_mol": 126, "log10_of_the_prefactor_of_exp(−ΔH/RT)_per_s": 13.2}}, "300 °C": {"log10_of_the_rate_per_s": {"ωB97M-V": 1.7, "PBE0-D3(BJ)": 1.8, "r²SCAN-D4": 2.5, "ωB97M(2)": 1.2, "CCSD(T)": 1.7}, "spread_across_methods_in_powers_of_ten": 1.2, "in_ωB97M-V": {"set_by": "the saddle", "ΔH_kJ_per_mol": 126, "log10_of_the_prefactor_of_exp(−ΔH/RT)_per_s": 13.2}}, "400 °C": {"log10_of_the_rate_per_s": {"ωB97M-V": 3.5, "PBE0-D3(BJ)": 3.6, "r²SCAN-D4": 4.1, "ωB97M(2)": 3.1, "CCSD(T)": 3.5}, "spread_across_methods_in_powers_of_ten": 1.0, "in_ωB97M-V": {"set_by": "the saddle", "ΔH_kJ_per_mol": 126, "log10_of_the_prefactor_of_exp(−ΔH/RT)_per_s": 13.3}}}, "species": [{"species": "Pb(NMe2)2", "name": "bis(dimethylamido)lead", "formula": "C4H12N2Pb", "spin": "singlet", "spins_tried": ["singlet", "triplet"], "starts_relaxed": {"by the learned potential": 38, "by DFT, until clearly higher": 3}, "in_PBE0-D3(BJ)": {"bonds_to_the_centre": [{"ligand": "NMe2", "count": 2, "distances_Å": {"Pb–N": 2.14}, "bond_order": 0.97, "relaxed_force_constant_N_per_m": 230, "ligand's_intrinsic_charge_e": -0.34}], "angles_degrees": {"N–Pb–N": [98]}, "centre's_charge_e": {"intrinsic": 0.67, "Bader": 1.01}, "dipole_moment_D": 0.83, "highest_filled_level_eV": -5.44, "orbital_gap_eV": 3.89, "zero_point_energy_kJ_per_mol": 425.0, "entropy_at_298_K_J_per_mol_K": 434, "strongest_harmonic_infrared_bands_[cm⁻¹,km/mol]": [[980, 212], [1239, 93], [2951, 545], [2956, 94], [2978, 231]], "atoms_Å": "Pb 0.000 0.000 0.000; C 0.674 -2.962 -0.616; N 1.200 -1.771 -0.009; C 2.548 -1.938 0.454; H 1.313 -3.320 -1.438; H -0.324 -2.786 -1.029; H 0.584 -3.793 0.101; H 2.625 -2.651 1.290; H 2.969 -0.989 0.784; H 3.194 -2.325 -0.350; C 0.829 2.452 1.706; N 0.983 1.028 1.598; C 1.751 0.474 2.676; H 0.386 2.745 2.670; H 1.789 2.985 1.621; H 0.178 2.838 0.915; H 1.339 0.781 3.650; H 1.741 -0.615 2.646; H 2.803 0.802 2.662"}}, {"species": "PbH(NMe2)", "name": "(dimethylamido)hydridolead", "formula": "C2H7NPb", "spin": "singlet", "spins_tried": ["singlet", "triplet"], "starts_relaxed": {"by the learned potential": 30, "by DFT, until clearly higher": 2}, "in_PBE0-D3(BJ)": {"bonds_to_the_centre": [{"ligand": "H", "count": 1, "distances_Å": {"Pb–H": 1.851}, "bond_order": 0.95, "relaxed_force_constant_N_per_m": 148, "ligand's_intrinsic_charge_e": -0.19}, {"ligand": "NMe2", "count": 1, "distances_Å": {"Pb–N": 2.12}, "bond_order": 1.12, "relaxed_force_constant_N_per_m": 253, "ligand's_intrinsic_charge_e": -0.26}], "angles_degrees": {"H–Pb–N": [91]}, "centre's_charge_e": {"intrinsic": 0.44, "Bader": 0.83}, "dipole_moment_D": 1.0, "highest_filled_level_eV": -6.11, "orbital_gap_eV": 4.14, "zero_point_energy_kJ_per_mol": 227.4, "entropy_at_298_K_J_per_mol_K": 341, "strongest_harmonic_infrared_bands_[cm⁻¹,km/mol]": [[997, 97], [1230, 43], [1582, 541], [2968, 261], [2998, 90]], "atoms_Å": "Pb 0.000 0.000 0.000; H 0.741 -0.515 -1.616; C 1.076 2.564 -1.576; N 0.432 2.036 -0.402; C 0.068 3.071 0.530; H 0.422 3.273 -2.106; H 1.338 1.761 -2.263; H 1.995 3.112 -1.318; H 0.947 3.637 0.871; H -0.624 3.798 0.079; H -0.421 2.650 1.412"}}, {"species": "MeN=CH2", "name": "N-methylmethanimine", "formula": "C2H5N", "smiles": "C=NC", "spin": "singlet"}], "run_times": ["search over shapes, conformers and spins, with the learned potential OrbMol-v2, 3 runs (8 to 19 atoms): 23 to 123 s each on 4 vCPUs (AMD EPYC).", "PBE0-D3(BJ) relaxations and vibrations, in the DFT code (19 atoms): 431 s on 8 vCPUs (AMD EPYC).", "single points in four functionals, with PBE0's charges and bond orders, in the DFT code, 2 runs (19 atoms): 162 to 178 s each on 8 vCPUs (AMD EPYC).", "PBE0-D3(BJ) relaxations and vibrations, in the DFT code, 2 runs (8 to 11 atoms): 34 to 258 s each on 4 vCPUs (AMD EPYC).", "single points in four functionals, with PBE0's charges and bond orders, in the DFT code, 2 runs (8 to 11 atoms): 23 to 172 s each on 4 vCPUs (AMD EPYC).", "PBE0 single points without and with spin–orbit coupling, in the DFT code, 2 runs (19 atoms): 14 to 19 s each on 8 vCPUs (AMD EPYC).", "CCSD(T) in a triple-zeta basis, and MP2 in a quadruple-zeta one, in the DFT code, 2 runs (19 atoms): 161 to 174 s each on 32 vCPUs (AMD EPYC).", "PBE0 single points without and with spin–orbit coupling, in the DFT code, 2 runs (8 to 11 atoms): 4 to 12 s each on 4 vCPUs (AMD EPYC).", "CCSD(T) in a triple-zeta basis, and MP2 in a quadruple-zeta one, in the DFT code (11 atoms): 47 s on 16 vCPUs (AMD EPYC).", "CCSD(T) in a triple-zeta basis, and MP2 in a quadruple-zeta one, in the DFT code (8 atoms): 6 s on 8 vCPUs (AMD EPYC).", "search for the saddle point, with the learned potential OrbMol-v2 (19 atoms): 274 s on 4 vCPUs (AMD EPYC).", "PBE0-D3(BJ) saddle search and vibrations, in the DFT code (19 atoms): 241 s on 8 vCPUs (AMD EPYC)."]}